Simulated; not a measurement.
{"conductor": "CuAl2 (θ phase)", "boundary": "(211) twin boundary", "disorientation_deg": 68, "guest": "S in place of Cu", "series": ["The resistance that guests add to the (211) twin boundary of CuAl2 (θ phase)", "The resistance that S adds to conductors' grain boundaries"], "method": "Landauer transmission at zero bias between two semi-infinite perfect crystals, from plane-wave PAW DFT in our DFT code, in r²SCAN, PBEsol and LAK (the meta-GGA of Lebeda, Aschebrock and Kümmel), all on one structure. The junction's potential comes from a slab of 120 atoms, with about 15 Å or more of each crystal, k-points that span 38 Å or more, a Gaussian smearing of 0.1 eV and no search for lower electronic states. Each crystal's potential comes from a bulk run of its own. The plane waves fade out smoothly around 450 eV in r²SCAN, 360 eV in PBEsol and 570 eV in LAK. The conductance per area, G, is averaged over the electrons' energies at 300 K, with the atoms at rest, and is summed over 904 inequivalent k-points in r²SCAN, which the program refined. With G₁ and G₂ the perfect crystals' ballistic conductances, the specific resistance is 1/G − (1/G₁ + 1/G₂)/2, a formula that takes the arriving electrons' directions to be randomised. 1 fΩ m² is 10⁻¹⁵ Ω m². Those sizes and methods are of the cell with 2.71 guests per nm². The clean boundary has the same cutoffs, in its own repeat.", "structure_found_by": "The clean boundary is flat, ordered and at 0 K. 873 trials on interatomic potentials, ranked by the learned potential PET-MAD, proposed its forms, at the crystal's own composition. r²SCAN relaxed the best in a periodic bicrystal, whose boundaries are about 14 Å apart, and this is the lowest that ended soundly, or the simplest that ties with it. It was then set between two perfect crystals at r²SCAN's lattice, which were held at the offset of that bicrystal's grains, and r²SCAN relaxed the 19 Å between them again, in a slab with about 7 Å or more of each. At 1.36 guests per nm², a learned potential proposed the guest's sites, r²SCAN relaxed 7 of them, and the lowest sound one was taken. Each denser cell starts from that site in a smaller repeat, with no new search, so it needn't be the lowest form at its coverage, and whether it would form wasn't calculated. Every cell was relaxed as a bicrystal with guests at one of its two boundaries, whose grains could part and slide, and then between perfect crystals as the clean one was. The guests are an ordered array, and not a random one. The dilute guest had no moment over 0.1 μB, so no cell has spin.", "tests": "On 15 ordered grain boundaries in 11 conductors, 25 Å of each crystal in the slab changed the resistance by at most 0.5%. Relaxing a region about 10 Å thicker around each of those boundaries changed its resistance by at most 2%. As a second code, SIESTA with TBtrans repeated 200 of our smaller ordered boundaries in PBEsol, on the same structures and by the same formula. Of those, 95 had a guest, and 183 were drawn at random. It gave no result on 2 more. Our DFT code's whole resistance differed from SIESTA's by a median 1.3%, and by at most 20%. In seven null tests, in which the guest was the host's own atom in a shaken supercell, the resistance came within 1.5% of the clean boundary's, and our margin for a real change is twice that. Without the refined run, what the guests add in the main method moved by a median 0.2% of the clean boundary's resistance, and by at most 3%, in 51 cells of 19 cases. A null test at copper's coherent twin was then 3.6% off, so without that run the margin is 7% at a boundary that reflects under a tenth.", "lab_check": "We found no usable measurement of what a known amount of an impurity adds to a boundary's resistance. On elemental metals' clean boundaries this method missed its lab check, as in earlier studies, since real polycrystals resisted up to several times as much.", "doubts": ["Some of these results are doubtful; see the notes after them."], "the_dilute_site": {"about": "In r²SCAN, PBEsol and RPBE, on r²SCAN's structures, scaled to each method's lattice, at a fixed length and at 0 K. A negative energy favours the boundary over the guest's lowest such site in the bulk. In 20 tests, twice the area moved such an energy by about 0.04 eV on average (3 to 6% of the mean size), and by 0.2 eV at most. The lab check above isn't of these energies.", "sort": "in place of Cu", "distance_from_the_boundary's_plane_A": 0.21}, "by_coverage": [{"guests_per_nm2": 1.36, "guests'_spacing_along_their_rows_and_between_those_A": [8.4, 8.8], "doubts": ["Some of these results are doubtful; see the notes after them."], "results": {"r²SCAN": {"specific_resistance_fOhm_m2": 1.11, "conductance_per_fOhm_m2": 0.4638, "perfect_crystal's_ballistic_conductance_per_fOhm_m2": 0.952, "percent_of_channels_reflected": 51.3, "program's_estimate_of_the_k_sum's_error_in_the_conductance_percent": 0.8}, "PBEsol": {"specific_resistance_fOhm_m2": 1.03, "conductance_per_fOhm_m2": 0.4886, "perfect_crystal's_ballistic_conductance_per_fOhm_m2": 0.987, "percent_of_channels_reflected": 50.5, "program's_estimate_of_the_k_sum's_error_in_the_conductance_percent": 0.7}, "LAK": {"specific_resistance_fOhm_m2": 1.15, "conductance_per_fOhm_m2": 0.4505, "perfect_crystal's_ballistic_conductance_per_fOhm_m2": 0.933, "percent_of_channels_reflected": 51.7, "program's_estimate_of_the_k_sum's_error_in_the_conductance_percent": 0.7}}, "clean_boundary's_specific_resistance_fOhm_m2": {"r²SCAN": 0.914, "PBEsol": 0.867, "LAK": 0.948}, "added_resistance_fOhm_m2": {"r²SCAN": 0.192, "PBEsol": 0.167, "LAK": 0.201}, "added_as_percent_of_the_clean": {"r²SCAN": 21, "PBEsol": 19, "LAK": 21}, "agreement": "All 3 methods with a value have it raise the resistance, by 19% to 21%.", "in_r²SCAN": {"guest's_neighbours_within_1.25_times_its_shortest_bonds_A": {"Al": [2.34, 2.44, 2.47, 2.49, 2.54, 2.72]}, "widening_over_the_clean_boundary_A": 0.13, "grains'_slide_from_the_start_A": 0.23, "largest_change_in_a_distance_under_3.5_A_from_the_start_A": 0.1, "guest's_Bader_charge_e": "left out, as the program doubted its basins"}, "notes_on_the_results": {"doubts": ["In r²SCAN and PBEsol and LAK this cell or the clean one lacks the second, refined self-consistent run, so their difference is less sure."]}}, {"guests_per_nm2": 2.71, "guests'_spacing_along_their_rows_and_between_those_A": [4.9, 7.6], "doubts": ["Some of these results are doubtful; see the notes after them."], "results": {"r²SCAN": {"specific_resistance_fOhm_m2": 1.26, "conductance_per_fOhm_m2": 0.432, "perfect_crystal's_ballistic_conductance_per_fOhm_m2": 0.952, "percent_of_channels_reflected": 54.6, "program's_estimate_of_the_k_sum's_error_in_the_conductance_percent": 0.8}, "PBEsol": {"specific_resistance_fOhm_m2": 1.16, "conductance_per_fOhm_m2": 0.4604, "perfect_crystal's_ballistic_conductance_per_fOhm_m2": 0.988, "percent_of_channels_reflected": 53.4, "program's_estimate_of_the_k_sum's_error_in_the_conductance_percent": 0.8}, "LAK": {"specific_resistance_fOhm_m2": 1.32, "conductance_per_fOhm_m2": 0.4186, "perfect_crystal's_ballistic_conductance_per_fOhm_m2": 0.933, "percent_of_channels_reflected": 55.1, "program's_estimate_of_the_k_sum's_error_in_the_conductance_percent": 0.7}}, "clean_boundary's_specific_resistance_fOhm_m2": {"r²SCAN": 0.914, "PBEsol": 0.867, "LAK": 0.948}, "added_resistance_fOhm_m2": {"r²SCAN": 0.351, "PBEsol": 0.293, "LAK": 0.369}, "added_as_percent_of_the_clean": {"r²SCAN": 38, "PBEsol": 34, "LAK": 39}, "agreement": "All 3 methods with a value have it raise the resistance, by 34% to 39%.", "in_r²SCAN": {"guest's_neighbours_within_1.25_times_its_shortest_bonds_A": {"Al": [2.27, 2.36, 2.39, 2.43]}, "widening_over_the_clean_boundary_A": 0.37, "grains'_slide_from_the_start_A": 0.27, "largest_change_in_a_distance_under_3.5_A_from_the_start_A": 1.36, "guest's_Bader_charge_e": -1.86}, "notes_on_the_results": {"doubts": ["From its start at the searched site the grains slid by 0.3 Å, and neighbours' distances changed by up to 1.4 Å. So the boundary has changed its form, and the added resistance includes that.", "In r²SCAN and PBEsol and LAK this cell or the clean one lacks the second, refined self-consistent run, so their difference is less sure."]}}], "the_boundary": {"about": "In r²SCAN, for the clean boundary in the periodic bicrystal. A bond joins unlike atoms within 3.2 Å. An atom is disturbed if its neighbours lie, as a root mean square, over a tenth of the shortest bond from their places in either grain.", "lattice_constants_A": [6.001, 6.001, 4.8], "energy_J_m2": 0.283, "excess_volume_A3_per_A2": 0.0, "repeat's_area_A2": 36.9, "the_boundary's_plane_is": "no mirror or glide plane", "disturbed_atoms_per_nm2": 35.2, "net_bonds_missing_per_nm2": 2.7, "shortest_distances_A": {"bicrystal": {"Al–Al": 2.63, "Al–Cu": 2.45, "Cu–Cu": 2.38}, "bulk": {"Al–Al": 2.7, "Al–Cu": 2.56, "Cu–Cu": 2.4}}}, "structure_at_2.71_guests_per_nm2": {"guest's_place_among_the_atoms_between_counted_from_0": 23, "repeat_in_the_plane_A": [[7.6847, 0.0, 0.0], [0.8445, 4.8015, 0.0]], "lower_crystal": {"fills_the_heights_below_A": 4.81, "vectors_A": [[0.8445, 4.8015, 0.0], [-7.6847, 0.0, 0.0], [-3.8423, -1.8753, 2.3425]], "atoms_A": [["Cu", 8.492, 4.637, 6.567], ["Cu", 6.993, 6.1, 7.738], ["Al", 12.331, 5.237, 8.272], ["Al", 6.996, 3.624, 8.376], ["Al", 9.988, 3.093, 7.951], ["Al", 9.34, 5.768, 8.697]]}, "atoms_between_A": [["Cu", 2.302, 3.175, 5.388], ["Al", 5.309, 0.177, 5.605], ["Al", 7.652, 2.319, 5.936], ["Al", 2.315, 0.699, 6.025], ["Al", 4.649, 2.849, 6.341], ["Cu", 0.818, 4.649, 6.578], ["Cu", 6.151, 1.319, 7.722], ["Al", 2.283, 3.135, 7.94], ["Al", 3.804, 0.433, 8.236], ["Al", 6.997, 3.64, 8.386], ["Al", 0.774, 0.992, 8.741], ["Cu", 4.609, 2.784, 8.875], ["Cu", 3.109, 4.292, 10.166], ["Al", 6.16, 1.278, 10.269], ["Al", 2.912, 1.875, 10.402], ["Al", 0.708, 3.469, 10.694], ["Al", 5.509, 3.899, 10.87], ["Cu", 0.749, 0.982, 11.439], ["Cu", 6.758, 2.451, 12.466], ["Al", 2.982, 0.358, 12.586], ["Al", 7.183, 4.802, 12.897], ["Al", 4.777, 2.1, 13.775], ["Al", 1.081, 1.914, 13.768], ["S", 2.872, 3.492, 13.787], ["Cu", 6.941, 3.172, 14.953], ["Al", 3.265, 0.921, 15.548], ["Al", 6.253, 0.687, 15.855], ["Al", 1.665, 3.863, 15.862], ["Cu", 0.918, 1.524, 16.244], ["Al", 4.85, 3.161, 16.336], ["Cu", 3.301, 4.717, 17.57], ["Al", 7.176, 2.984, 17.741], ["Al", 2.471, 2.401, 18.135], ["Al", 4.83, 0.793, 18.139], ["Al", 0.138, 0.337, 18.466], ["Cu", 4.849, 3.271, 18.793], ["Cu", 6.362, 1.806, 19.918], ["Al", 3.338, 4.803, 20.106], ["Al", 1.034, 2.647, 20.407], ["Al", 6.364, 4.275, 20.565], ["Al", 4.006, 2.11, 20.865], ["Cu", 0.172, 0.32, 21.056], ["Cu", 2.514, 3.652, 22.225], ["Al", 6.363, 1.858, 22.454], ["Al", 4.848, 4.526, 22.784], ["Al", 1.674, 1.326, 22.867], ["Al", 7.86, 3.994, 23.195], ["Cu", 4.015, 2.2, 23.418]], "upper_crystal": {"fills_the_heights_above_A": 23.99, "vectors_A": [[-0.8445, -4.8015, 0.0], [7.6847, 0.0, 0.0], [3.8423, 1.8753, 2.3425]], "atoms_A": [["Cu", 0.168, 0.313, 21.062], ["Cu", 1.666, -1.15, 22.233], ["Al", -3.672, -0.287, 22.766], ["Al", 1.663, 1.326, 22.871], ["Al", -1.328, 1.857, 22.446], ["Al", -0.68, -0.818, 23.192]]}}, "notes_on_the_results": {"doubts": ["Its disturbed atoms lie in separate layers, or spread over more than 9 Å, so it may include a fault beside the named boundary, and its values are those of the whole."]}, "run_times": ["r²SCAN relaxation between two leads, in our DFT code (84 atoms): 11 s on one H200.", "r²SCAN relaxation of a bicrystal and its third vector, in our DFT code, 2 runs (144 atoms): 108 to 226 s each on 32 vCPUs (AMD EPYC 9755).", "r²SCAN relaxation between two leads, in our DFT code, 2 runs (84 to 168 atoms): 111 to 200 s each on 32 vCPUs (AMD EPYC 9755, Intel Xeon).", "r²SCAN transmission in our DFT code, 3 runs (120 to 240 atoms): 1,906 to 2,576 s each on 32 vCPUs (AMD EPYC, AMD EPYC 9755, Intel Xeon).", "PBEsol transmission in our DFT code, 3 runs (120 to 240 atoms): 1,329 to 4,126 s each on 32 vCPUs (AMD EPYC 9755, Intel Xeon).", "LAK transmission in our DFT code, 3 runs (120 to 240 atoms): 1,526 to 7,355 s each on 32 vCPUs (AMD EPYC, AMD EPYC 9755).", "r²SCAN relaxation of a bicrystal and its third vector, in our DFT code, 2 runs (72 atoms): 87 to 138 s each on 16 vCPUs (AMD EPYC, Intel Xeon)."]}